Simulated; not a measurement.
{"formula": "Mg5Au3", "space_group": "I4/mcm", "property": "plasma frequency and Fermi velocity", "method": {"name": "r²SCAN", "program": "The DFT code and BoltzTraP2 26.3.1", "known_error": "In our tests on 28 metals, its plasma frequencies missed the measured ones by 13% in the median and were mostly too high, most of all in the magnets Fe and FeSn, at 1.7 and 2.6 times the measured."}, "notes": ["BoltzTraP2 interpolated the bands from 9866 irreducible k-points. The sums over the Fermi surface are at 300 K, without spin–orbit coupling. The plasma frequency is Drude's, unscreened. All electrons are taken to have one mean free path λ, which isn't calculated. Correlations that make electrons heavier are left out."], "caution": "The crystal's structure or ground state is in some doubt; see the notes after the results.", "values": {"plasma_frequency_eV": 5.16, "rms_fermi_velocity_1e5_m_per_s": 7.98, "resistivity_times_mean_free_path_1e-16_ohm_m2": 15.8, "lowest_plasma_frequency_eV": 4.99, "highest_plasma_frequency_eV": 5.49, "resistivity_times_mean_free_path_along_best_axis_1e-16_ohm_m2": 14.6, "resistivity_times_mean_free_path_along_worst_axis_1e-16_ohm_m2": 16.4}, "structure": {"cell": {"a": 7.045, "c": 12.446}, "sites": [["Mg", "4c", 0, 0, 0], ["Mg", "16l", 0.164, 0.664, 0.1513], ["Au", "4a", 0, 0, 0.25], ["Au", "8h", 0.3607, 0.8607, 0]], "relaxed_in": "r²SCAN", "starting_structure": "a guess, made by putting other elements into another crystal's structure, and relaxing or resizing it with learned potentials"}, "ground_state": {"method": "r²SCAN", "program": "dft", "energy_above_hull_meV_per_atom": 40, "magnetic_order": "none"}, "notes_on_the_results": {"notes": ["The plasma frequency is 4.99 eV in the ab plane and 5.49 along c, with a root mean square of 5.16. On their own k-mesh, these sums have 0.31 states per eV and atom at the Fermi level.", "The resistivity times λ is 16.4 × 10⁻¹⁶ Ω m² in the ab plane and 14.6 along c, with a harmonic mean of 15.8.", "The remaining notes are on the crystal's structure and ground state.", "The crystal lies 40 meV per atom above another structure of this formula, one from Alexandria in space group I4/mcm too but with its atoms arranged differently."]}, "run_times": {"this_property": ["r²SCAN single point with band energies, 28 runs (16 atoms, 144 k-points): from 8 s (bands at 180 k-points) to 97 s (bands at 822 k-points) on 16 vCPUs, summing to 22 min.", "BoltzTraP2, band interpolation and Boltzmann transport, 5 runs (16 atoms): from 6 s (8 bands, 30 irreducible k-points) to 18 s (11 bands, 1,221 irreducible k-points) on 4 vCPUs (Intel Xeon), summing to 54 s.", "BoltzTraP2, band interpolation and Boltzmann transport, 2 runs (16 atoms, 11 bands): 1.7 min (3,434 irreducible k-points) and 8.8 min (9,866 irreducible k-points) on 32 vCPUs (AMD EPYC).", "Together these used 12 vCPU-hours."]}}